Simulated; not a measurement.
{"formula": "C16H16N2O2S", "space_group": "P-1", "property": "electric field gradients and quadrupole couplings", "method": {"name": "r²SCAN+rVV10", "program": "dft", "known_error": "In our tests on 74 crystals, 83 quadrupole couplings of various elements lay typically 10% from the measured ones, and within 25% four times in five, though small ones can be far off."}, "notes": ["The gradients are for atoms at rest. Vzz is the tensor's principal value of largest size. A coupling is the size of eQVzz/h, for the isotope's tabulated quadrupole moment Q (Stone, IAEA, INDC(NDS)-0833, 2021). A site's number counts its element's sites in the structure's order.", "Our tests had no ²H, and no ¹⁴N in a molecule. Where water or a CH₃, NH₃ or NH₄ group turns, a measured coupling is an average, and can be far smaller.", "The remaining notes are on the crystal's structure and ground state.", "In a crystal of molecules, the gap in r²SCAN+rVV10 was typically 35 to 45% narrower than by G₀W₀ in our tests."], "caution": "Some of these results are doubtful; see the notes after them.", "structure": {"cell": {"a": 6.082, "b": 10.015, "c": 11.504, "alpha": 94.21, "beta": 93.44, "gamma": 94.38}, "sites": [["C", "2i", -0.0015, 0.1462, 0.095], ["C", "2i", 0.0032, 0.1344, 0.6923], ["C", "2i", 0.0222, 0.2807, 0.28], ["C", "2i", 0.0653, 0.3859, 0.8103], ["C", "2i", 0.0886, 0.8186, 0.7985], ["C", "2i", 0.119, 0.6974, 0.167], ["C", "2i", 0.1494, 0.8256, 0.2282], ["C", "2i", 0.1849, 0.2193, 0.6714], ["C", "2i", 0.2006, 0.2066, 0.0687], ["C", "2i", 0.2156, 0.3461, 0.7307], ["C", "2i", 0.2236, 0.3413, 0.2511], ["C", "2i", 0.2451, 0.4855, 0.425], ["C", "2i", 0.2744, 0.6464, 0.081], ["C", "2i", 0.3153, 0.3033, 0.1466], ["C", "2i", 0.3421, 0.9192, 0.2084], ["C", "2i", 0.3929, 0.9067, 0.6815], ["H", "2i", 0.0183, 0.9651, 0.3531], ["H", "2i", 0.0488, 0.6916, 0.6391], ["H", "2i", 0.0957, 0.9262, 0.9669], ["H", "2i", 0.0888, 0.4856, 0.8551], ["H", "2i", 0.0844, 0.5234, 0.4048], ["H", "2i", 0.227, 0.4044, 0.4834], ["H", "2i", 0.2407, 0.5382, 0.0626], ["H", "2i", 0.2535, 0.6948, -0.0005], ["H", "2i", 0.2704, 0.1775, -0.013], ["H", "2i", 0.2998, 0.1872, 0.6084], ["H", "2i", 0.3556, 0.4147, 0.7149], ["H", "2i", 0.3571, 0.5672, 0.4665], ["H", "2i", 0.364, 0.9478, 0.8502], ["H", "2i", 0.362, 0.9821, 0.3837], ["H", "2i", 0.4471, 0.6679, 0.1126], ["H", "2i", 0.4736, 0.3513, 0.1278], ["O", "2i", 0.3405, 0.4406, 0.3206], ["O", "2i", 0.4268, 0.9226, 0.1141], ["N", "2i", 0.2907, 0.8884, 0.7796], ["N", "2i", 0.4209, 0.003, 0.3053], ["S", "2i", 0.3172, 0.837, 0.5467]], "relaxed_in": "r²SCAN+rVV10", "starting_structure": "a measured one from the Crystallography Open Database"}, "values": {"sites": {"C1": {"Vzz_1e21_V_per_m2": 1.81, "asymmetry": 0.38}, "C2": {"Vzz_1e21_V_per_m2": 3.16, "asymmetry": 0.2}, "C3": {"Vzz_1e21_V_per_m2": 1.67, "asymmetry": 0.66}, "C4": {"Vzz_1e21_V_per_m2": 2.72, "asymmetry": 0.19}, "C5": {"Vzz_1e21_V_per_m2": -3.14, "asymmetry": 0.1}, "C6": {"Vzz_1e21_V_per_m2": 3.29, "asymmetry": 0.23}, "C7": {"Vzz_1e21_V_per_m2": 1.66, "asymmetry": 0.89}, "C8": {"Vzz_1e21_V_per_m2": 2.88, "asymmetry": 0.07}, "C9": {"Vzz_1e21_V_per_m2": 3.17, "asymmetry": 0.0}, "C10": {"Vzz_1e21_V_per_m2": 3.55, "asymmetry": 0.03}, "C11": {"Vzz_1e21_V_per_m2": -3.56, "asymmetry": 0.08}, "C12": {"Vzz_1e21_V_per_m2": 4.5, "asymmetry": 0.11}, "C13": {"Vzz_1e21_V_per_m2": 1.0, "asymmetry": 0.32}, "C14": {"Vzz_1e21_V_per_m2": 1.86, "asymmetry": 0.38}, "C15": {"Vzz_1e21_V_per_m2": 3.37, "asymmetry": 0.79}, "C16": {"Vzz_1e21_V_per_m2": -2.12, "asymmetry": 0.91}, "H1": {"Vzz_1e21_V_per_m2": 2.81, "asymmetry": 0.07, "isotope": "2H", "quadrupole_coupling_size_MHz": 0.194, "highest_NQR_line_MHz": 0.149}, "H2": {"Vzz_1e21_V_per_m2": 2.89, "asymmetry": 0.1, "isotope": "2H", "quadrupole_coupling_size_MHz": 0.2, "highest_NQR_line_MHz": 0.155}, "H3": {"Vzz_1e21_V_per_m2": 2.85, "asymmetry": 0.1, "isotope": "2H", "quadrupole_coupling_size_MHz": 0.197, "highest_NQR_line_MHz": 0.153}, "H4": {"Vzz_1e21_V_per_m2": 2.86, "asymmetry": 0.07, "isotope": "2H", "quadrupole_coupling_size_MHz": 0.197, "highest_NQR_line_MHz": 0.152}, "H5": {"Vzz_1e21_V_per_m2": 2.68, "asymmetry": 0.08, "isotope": "2H", "quadrupole_coupling_size_MHz": 0.186, "highest_NQR_line_MHz": 0.143}, "H6": {"Vzz_1e21_V_per_m2": 2.66, "asymmetry": 0.08, "isotope": "2H", "quadrupole_coupling_size_MHz": 0.184, "highest_NQR_line_MHz": 0.142}, "H7": {"Vzz_1e21_V_per_m2": 2.78, "asymmetry": 0.04, "isotope": "2H", "quadrupole_coupling_size_MHz": 0.192, "highest_NQR_line_MHz": 0.146}, "H8": {"Vzz_1e21_V_per_m2": 2.79, "asymmetry": 0.04, "isotope": "2H", "quadrupole_coupling_size_MHz": 0.193, "highest_NQR_line_MHz": 0.146}, "H9": {"Vzz_1e21_V_per_m2": 2.83, "asymmetry": 0.07, "isotope": "2H", "quadrupole_coupling_size_MHz": 0.196, "highest_NQR_line_MHz": 0.15}, "H10": {"Vzz_1e21_V_per_m2": 2.8, "asymmetry": 0.06, "isotope": "2H", "quadrupole_coupling_size_MHz": 0.193, "highest_NQR_line_MHz": 0.148}, "H11": {"Vzz_1e21_V_per_m2": 2.75, "asymmetry": 0.05, "isotope": "2H", "quadrupole_coupling_size_MHz": 0.19, "highest_NQR_line_MHz": 0.145}, "H12": {"Vzz_1e21_V_per_m2": 2.75, "asymmetry": 0.09, "isotope": "2H", "quadrupole_coupling_size_MHz": 0.19, "highest_NQR_line_MHz": 0.147}, "H13": {"Vzz_1e21_V_per_m2": 2.75, "asymmetry": 0.23, "isotope": "2H", "quadrupole_coupling_size_MHz": 0.19, "highest_NQR_line_MHz": 0.153}, "H14": {"Vzz_1e21_V_per_m2": 3.18, "asymmetry": 0.19, "isotope": "2H", "quadrupole_coupling_size_MHz": 0.22, "highest_NQR_line_MHz": 0.176}, "H15": {"Vzz_1e21_V_per_m2": 2.8, "asymmetry": 0.04, "isotope": "2H", "quadrupole_coupling_size_MHz": 0.194, "highest_NQR_line_MHz": 0.147}, "H16": {"Vzz_1e21_V_per_m2": 2.92, "asymmetry": 0.07, "isotope": "2H", "quadrupole_coupling_size_MHz": 0.202, "highest_NQR_line_MHz": 0.155}, "O1": {"Vzz_1e21_V_per_m2": 17.2, "asymmetry": 0.72, "isotope": "17O", "quadrupole_coupling_size_MHz": 10.7, "highest_NQR_line_MHz": 2.95}, "O2": {"Vzz_1e21_V_per_m2": -15.0, "asymmetry": 0.17, "isotope": "17O", "quadrupole_coupling_size_MHz": 9.28, "highest_NQR_line_MHz": 2.77}, "N1": {"Vzz_1e21_V_per_m2": -5.79, "asymmetry": 0.67, "Vzz_axis": "at 86° to the line to its nearest atom, an H", "isotope": "14N", "quadrupole_coupling_size_MHz": 2.86, "highest_NQR_line_MHz": 2.63}, "N2": {"Vzz_1e21_V_per_m2": -6.62, "asymmetry": 0.46, "Vzz_axis": "at 86° to the line to its nearest atom, an H", "isotope": "14N", "quadrupole_coupling_size_MHz": 3.27, "highest_NQR_line_MHz": 2.83}, "S": {"Vzz_1e21_V_per_m2": 20.3, "asymmetry": 0.92, "isotope": "33S", "quadrupole_coupling_size_MHz": 34.0, "highest_NQR_line_MHz": 19.2}}}, "ground_state": {"method": "r²SCAN+rVV10", "program": "dft", "energy_above_hull_meV_per_atom": 184, "magnetic_order": "none"}, "notes_on_the_results": {"notes": ["By Löwdin's projections, N1's p orbital along the axis of Vzz holds 1.53 electrons, and the two across it 1.25 each on average; N2's p orbital along the axis of Vzz holds 1.56 electrons, and the two across it 1.24 each on average. These counts move charge from anions to cations, so they compare only between sites with like neighbours, and to about 0.03 electron. In our tests such counts followed large changes of a gradient, but not always those of about 10%.", "Where the asymmetry is near 1, Vzz's sign and axis say little.", "The remaining notes are on the crystal's structure and ground state.", "Its volume ends 6% smaller than in the measured structure from which it began. The calculation leaves out thermal and zero-point expansion."]}, "run_times": {"this_property": ["r²SCAN+rVV10 single point with electric field gradients (74 atoms, 60 k-points): 41 s on 16 vCPUs (Intel Xeon).", "r²SCAN+rVV10 single point (74 atoms, 60 k-points): 73 s on 16 vCPUs (Intel Xeon).", "Together these used 30 vCPU-minutes."]}}